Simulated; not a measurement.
{"material": "amorphous Nb₂₆Pb₁₆Te₅₈ oxide", "family": "optical oxide films and glasses", "design": {"base": "Te", "second": "Nb", "second_percent": 26, "third": "Pb", "third_percent": 16, "fourth": null, "fourth_percent": 0}, "nominal_atomic_percent": {"Nb": 8.75, "O": 66.33, "Pb": 5.39, "Te": 19.53}, "method": "One cell of this glass, which learned potentials quenched from the melt and DFT then relaxed. One cell's values scatter about the glass's. Springs kept the hot anions from pairing. So fast a quench leaves more disorder than a real glass has, and the composition may really crystallise or unmix. VASP then calculated the cells in r²SCAN+rVV10 at one k-point, without spin. A cell counts as relaxed if no force is over 0.15 eV/Å. A learned potential proposes how the ions follow a strain or a field, and directions in which it slides are pinned. That can leave one cell's modulus a fifth too high. The moduli are Voigt's averages, an upper bound. Neighbours are counted within 1.32 times the cation's usual distance to its three nearest anions, and their means are over the cations. The mean bond length averages each kind of bond's median. The formation energy is from the elements' crystals and molecules, whose runs had their own cutoff and k-meshes, with no correction. The electrons' responses are plain r²SCAN's. The spectrum is of independent electrons on a finer mesh, with the empty bands raised by HSE06's shift. Tauc's line is fitted where α is 30,000 to 200,000 per cm, and no gap is given where it ends well below the cells' lowest transitions. The index is at 633 nm, from ε∞ in a finite field, with that spectrum's dispersion.", "check_against_measurements": {"summary": "Against measurements on dense films and bulk glasses of oxides and oxynitrides, this method's mean error, and its root-mean-square error in a change, were: density 1% low and 5% (45 cases); Young's modulus 18% low and 21% (29 cases); index 1% high and 3% (34 cases); dielectric constant κ 3% low and 37% (76 cases); Tauc gap 13% low and 23% (31 cases, and 1 with no value). Over amorphous materials of all sorts, they were 1% high and 2% for 50 bond lengths, and 1% high and 13% for 53 coordination numbers. No formation energy or thermal conductivity was compared.", "properties": {"density": {"bar": "met", "least_change_taken_as_resolved": "12%"}, "Young's modulus": {"bar": "missed, with an error in a change of 21% (23% among films), against a bar of 11% and 64% for predicting no change", "least_change_taken_as_resolved": "26%"}, "refractive index": {"bar": "missed, with an error in a change of 4.1% among films, against a bar of 3.5% and 19% for predicting no change", "least_change_taken_as_resolved": "7%"}, "dielectric constant κ": {"bar": "missed, with an error in a change of 37% (45% among films), against a bar of 15% and 90% for predicting no change", "least_change_taken_as_resolved": "57%"}, "Tauc gap": {"bar": "missed, with an error in a change of 23%, against a bar of 9% and 39% for predicting no change", "least_change_taken_as_resolved": "26%"}, "mean bond length": {"bar": "missed, with an error in a change of 2.7% among films, against a bar of 2% and 22% for predicting no change", "least_change_taken_as_resolved": "4%"}, "mean coordination number": {"bar": "missed, with an error in a change of 13% (15% among films), against a bar of 10% and 69% for predicting no change", "least_change_taken_as_resolved": "17%"}}}, "atoms_in_the_cell": {"Nb": 8, "O": 64, "Pb": 6, "Te": 19}, "density_g_per_cm3": 5.762, "youngs_modulus_gpa": 45.148, "mean_coordination": 4.939, "mean_bond_length_angstrom": 2.135, "formation_energy_ev_per_atom": -1.652, "static_dielectric_constant": 30.115, "refractive_index": 2.177, "tauc_gap_ev": 3.827, "bulk_modulus_gpa": 31.758, "shear_modulus_gpa": 17.872, "electronic_dielectric_constant": 4.475, "hse06_gap_between_levels_at_gamma_ev": 3.99, "failures": [], "structure_from_the_learned_potential": {"cubic_cell_side_angstrom": 11.475, "positions_angstrom": {"Nb": [[2.461, 8.761, 7.146], [1.129, 6.752, 5.003], [4.793, 8.246, 4.686], [3.858, 5.014, 3.388], [8.891, 1.244, 7.84], [3.688, 0.954, 9.048], [4.272, 0.983, 0.98], [7.299, 5.514, 10.183]], "O": [[7.698, 5.929, 2.78], [0.92, 0.553, 4.483], [3.839, 2.894, 9.19], [3.837, 3.083, 0.489], [2.048, 4.583, 10.752], [7.653, 11.394, 6.893], [9.02, 2.217, 6.241], [2.401, 5.346, 4.78], [4.49, 9.59, 3.538], [9.955, 2.671, 8.684], [8.832, 8.635, 3.111], [0.034, 3.036, 5.467], [3.026, 7.903, 5.375], [11.087, 5.818, 5.414], [3.298, 7.126, 2.574], [9.169, 5.116, 9.258], [0.024, 11.265, 1.012], [2.832, 1.563, 2.212], [3.675, 8.256, 8.338], [9.423, 3.365, 11.442], [3.444, 7.266, 0.031], [6.643, 3.955, 10.596], [9.06, 10.995, 1.897], [9.823, 8.91, 7.189], [1.572, 6.899, 7.14], [8.201, 7.6, 9.166], [10.159, 11.455, 8.094], [7.052, 10.589, 10.764], [8.378, 5.825, 0.307], [4.92, 6.26, 4.388], [0.981, 9.452, 8.081], [5.941, 6.75, 10.889], [4.6, 3.438, 3.71], [4.953, 5.324, 1.66], [9.184, 4.076, 4.279], [5.857, 1.049, 1.942], [1.709, 1.181, 8.659], [2.514, 1.147, 11.072], [1.524, 9.0, 1.306], [9.776, 10.674, 5.116], [3.238, 5.287, 8.499], [9.224, 0.545, 10.759], [7.356, 1.463, 8.997], [2.951, 10.689, 9.615], [7.149, 11.154, 4.231], [0.468, 4.726, 8.223], [5.429, 9.218, 6.19], [7.69, 3.326, 1.912], [0.748, 7.123, 3.208], [0.002, 1.797, 10.855], [3.06, 10.463, 6.336], [3.947, 10.689, 1.079], [7.368, 5.799, 5.76], [0.629, 8.71, 5.504], [3.921, 1.393, 7.153], [10.065, 8.614, 0.668], [10.967, 7.283, 9.242], [5.076, 4.127, 6.412], [6.696, 8.032, 4.124], [5.081, 11.017, 8.277], [5.057, 0.941, 10.582], [0.242, 2.648, 2.587], [6.579, 5.458, 8.356], [2.297, 4.532, 2.268]], "Pb": [[4.79, 9.363, 10.066], [6.779, 2.476, 3.781], [2.311, 10.512, 2.904], [9.337, 9.498, 10.171], [6.803, 10.168, 2.22], [2.842, 3.568, 6.799]], "Te": [[10.338, 9.572, 2.228], [1.752, 7.176, 1.403], [4.808, 11.223, 6.403], [11.217, 10.128, 6.562], [5.028, 7.109, 1.101], [5.696, 5.83, 6.734], [8.959, 4.662, 1.701], [9.936, 4.084, 5.959], [10.205, 1.197, 0.81], [8.007, 10.111, 5.536], [1.505, 6.128, 8.945], [9.581, 6.964, 8.058], [10.57, 3.904, 9.953], [8.264, 6.957, 4.235], [11.031, 1.699, 4.093], [1.907, 3.001, 1.21], [3.899, 4.388, 10.365], [1.125, 0.162, 10.186], [7.199, 0.993, 10.833]]}}, "structure_relaxed_by_dft": {"cubic_cell_side_angstrom": 11.613, "positions_angstrom": {"Nb": [[2.494, 8.834, 7.225], [1.163, 6.809, 5.071], [4.816, 8.367, 4.721], [3.934, 5.124, 3.433], [9.019, 1.27, 7.924], [3.683, 0.942, 9.175], [4.322, 1.05, 0.969], [7.398, 5.561, 10.272]], "O": [[7.755, 5.997, 2.827], [1.05, 0.599, 4.618], [3.797, 2.898, 9.309], [3.826, 3.137, 0.465], [2.079, 4.69, 10.843], [7.774, 0.0, 6.902], [9.249, 2.25, 6.328], [2.463, 5.439, 4.829], [4.519, 9.71, 3.561], [9.982, 2.694, 8.879], [8.861, 8.703, 3.001], [0.086, 3.114, 5.491], [3.048, 8.028, 5.423], [11.259, 5.873, 5.465], [3.393, 7.207, 2.599], [9.334, 5.192, 9.447], [11.58, 11.383, 1.061], [2.902, 1.653, 2.24], [3.693, 8.376, 8.455], [9.578, 3.464, 0.007], [3.517, 7.353, 0.065], [6.781, 3.978, 10.622], [9.147, 11.104, 1.887], [9.949, 8.961, 7.303], [1.642, 6.956, 7.215], [8.367, 7.664, 9.313], [10.239, 11.59, 8.198], [7.108, 10.713, 10.84], [8.393, 5.876, 0.326], [4.968, 6.368, 4.468], [1.004, 9.549, 8.127], [5.978, 6.737, 10.99], [4.703, 3.559, 3.775], [5.003, 5.387, 1.684], [9.33, 4.099, 4.331], [5.908, 1.117, 1.936], [1.689, 1.172, 8.84], [2.5, 1.152, 11.253], [1.605, 9.096, 1.363], [9.869, 10.706, 5.156], [3.267, 5.309, 8.59], [9.283, 0.557, 10.945], [7.456, 1.382, 9.088], [2.982, 10.838, 9.785], [7.247, 11.295, 4.254], [0.47, 4.821, 8.349], [5.432, 9.344, 6.23], [7.744, 3.408, 1.898], [0.847, 7.226, 3.265], [11.573, 1.755, 11.029], [3.077, 10.559, 6.438], [3.978, 10.895, 1.12], [7.449, 5.956, 5.799], [0.604, 8.765, 5.605], [3.887, 1.356, 7.274], [10.194, 8.754, 0.617], [11.132, 7.367, 9.353], [5.218, 4.202, 6.532], [6.74, 8.17, 4.138], [5.085, 11.135, 8.38], [5.076, 0.973, 10.704], [0.329, 2.611, 2.661], [6.768, 5.585, 8.404], [2.357, 4.573, 2.333]], "Pb": [[4.791, 9.487, 10.194], [6.845, 2.513, 3.757], [2.365, 10.654, 2.905], [9.445, 9.616, 10.255], [6.836, 10.311, 2.256], [2.971, 3.626, 6.86]], "Te": [[10.388, 9.663, 2.208], [1.828, 7.276, 1.469], [4.797, 11.34, 6.513], [11.326, 10.147, 6.65], [5.126, 7.146, 1.066], [5.819, 5.922, 6.815], [9.005, 4.739, 1.701], [10.102, 4.114, 5.99], [10.295, 1.168, 0.841], [8.079, 10.289, 5.597], [1.556, 6.182, 9.031], [9.737, 7.018, 8.204], [10.683, 3.923, 10.098], [8.297, 7.097, 4.229], [11.282, 1.698, 4.19], [1.925, 3.051, 1.298], [3.898, 4.396, 10.469], [1.117, 0.186, 10.377], [7.264, 0.966, 10.915]]}}, "run_times": ["melt and quench on the learned potential PET-MAD-S 1.6 (with VASP's single points, to correct its pressure), 6 runs (97 to 102 atoms): 5,488 to 9,330 s each on 4 vCPUs (AMD EPYC).", "r²SCAN+rVV10 relaxation in VASP, 6 runs (97 to 102 atoms): 845 to 2,644 s each on 16 vCPUs (AMD EPYC, Intel Xeon).", "r²SCAN response to a field in VASP, 4 runs (97 to 102 atoms): 2,818 to 3,556 s each on 16 vCPUs (AMD EPYC).", "r²SCAN response to a field in VASP (again, by damped steps, as the Born charges had missed their sum rule) (97 atoms): 5,662 s on 16 vCPUs (AMD EPYC).", "r²SCAN+rVV10 force constants in VASP, 4 runs (97 to 102 atoms): 665 to 1,228 s each on 16 vCPUs (AMD EPYC).", "r²SCAN+rVV10 elastic constants in VASP, 6 runs (97 to 102 atoms): 1,064 to 1,359 s each on 16 vCPUs (AMD EPYC, Intel Xeon).", "HSE06 levels in VASP, 4 runs (97 to 102 atoms): 251 to 324 s each on 16 vCPUs (AMD EPYC).", "r²SCAN optical spectrum in VASP, 4 runs (97 to 102 atoms): 800 to 1,878 s each on 16 vCPUs (AMD EPYC, Intel Xeon)."]}